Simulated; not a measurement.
{"series": "Bi through openings in monolayer 1T-SnS₂", "what_changes": "the opening", "about": "These values are gathered from the members' own records, and the series may have further members that aren't given here. A pair of members is compared in the methods that have both. The methods disagree on it if two put it in opposite orders, each by more than any stated margin, and it's otherwise too close to tell if one is within that margin. Signs are counted likewise. A percentage is null where the mean size is within the margin. Agreement between methods doesn't show that they're right.", "quantities": [{"quantity": "the barrier for one neutral atom to pass through, from where it lands on the upper face (0 where it falls into the opening; a low one can hide a deep trap, as it leaves out the energy to get away), in eV", "methods_and_checks": ["Plane-wave PAW DFT in our DFT code, on a neutral, free-standing sheet. r²SCAN+rVV10 (in TaS₂ and NbS₂, rev-vdW-DF2) relaxed the minima and paths, which the learned potential PET-MAD-S 1.6 proposed, and the other functionals are single points at its structures. The barriers are unchecked, as we found no measured one for a metal's passage through a known opening. Against related measurements, mostly on supported sheets or bulk crystals, r²SCAN+rVV10 missed two of our marks. Taking a top under the free atom's energy plus 0.3 eV as passable, it gave 4 of 5 reported outcomes (3 of them inferred with DFT's help), but not the only one that was blocked, Au at bilayer silica. For K on graphene it gave a binding 46% (0.46 eV) stronger, and a height just over 7% lower, than those on graphite, against marks of 25% and 7%. It met our marks on 6 bond lengths in graphene's holes (1.2% off on average; 4 are EXAFS fits of N-doped carbon powders) and on adatoms' sites and magnetism (5 of 6 right, but not Co's site). The search can miss a lower path or minimum. A second one, with other random starts and twice the effort, moved 5 of 58 random cases' barriers by over 0.1 eV: one down by 0.4 eV (53%), and four up by 8 to 14%. Another learned potential led DFT to a barrier over 0.1 eV lower in 2 of 27 (by 4 to 5%), and to such a deeper minimum in 1 of 28 (by 7% of its binding). Cells about twice as large moved 10 barriers by 0.05 eV on average (1.5% of their mean, but 45% of the smallest), and their binding energies by up to 7%, though the cases that depend most on the k-mesh weren't among them. In 4 cases VASP, on the same structures, differed by up to 0.02 eV in the barrier (at most 8%) and up to 0.13 eV in the binding energy (29% of that one)."], "members": [{"member": "no defect", "note": "The finer k-mesh moved r²SCAN+rVV10's binding energy from 1.07 to 0.74 eV, so it probably depends on the cell's size too. On that mesh the guest leaves a band partly filled, which at this coverage costs an energy that a lone atom wouldn't pay.", "r²SCAN+rVV10": 3.48, "HSE06+rVV10": 3.47, "rev-vdW-DF2": 3.1, "RPBE": 2.68}, {"member": "one S vacancy in the upper face", "note": "On the way from below the atom meets a trap, out of which it has to climb about 2.0 eV in r²SCAN+rVV10, more than the barrier from that side. The finer k-mesh moved r²SCAN+rVV10's barrier from 2.20 to 2.45 eV, so it probably depends on the cell's size too.", "r²SCAN+rVV10": 2.45, "HSE06+rVV10": 2.35, "rev-vdW-DF2": 1.93, "RPBE": 2.04}, {"member": "two S vacancies, one in each face and as close as they can be", "r²SCAN+rVV10": 1.92, "HSE06+rVV10": 1.85, "rev-vdW-DF2": 1.9, "RPBE": 1.91}], "agreement": {"margin": 0.1, "all methods": {"on_each_member's_sign": {"agree": 3, "disagree": 0}, "on_each_pair's_order": {"agree": 2, "disagree": 0, "too_close_to_tell": 1}}, "HSE06+rVV10 against r²SCAN+rVV10": {"on_each_member's_sign": {"agree": 3, "disagree": 0}, "on_each_pair's_order": {"agree": 3, "disagree": 0}, "mean_difference": -0.06, "mean_absolute_difference_as_percent_of_the_mean_size": 2.3, "mean_absolute_difference_in_changes_between_members_as_percent_of_their_mean_size": 5.8}, "rev-vdW-DF2 against r²SCAN+rVV10": {"on_each_member's_sign": {"agree": 3, "disagree": 0}, "on_each_pair's_order": {"agree": 2, "disagree": 0, "too_close_to_tell": 1}, "mean_difference": -0.307, "mean_absolute_difference_as_percent_of_the_mean_size": 11.7, "mean_absolute_difference_in_changes_between_members_as_percent_of_their_mean_size": 32.1}, "RPBE against r²SCAN+rVV10": {"on_each_member's_sign": {"agree": 3, "disagree": 0}, "on_each_pair's_order": {"agree": 3, "disagree": 0}, "mean_difference": -0.407, "mean_absolute_difference_as_percent_of_the_mean_size": 15.5, "mean_absolute_difference_in_changes_between_members_as_percent_of_their_mean_size": 50.6}}}, {"quantity": "the atom's binding energy in the deepest minimum that was found at the opening with the sheet's atoms in their places, from the free atom (positive where it binds), in eV", "methods_and_checks": ["Plane-wave PAW DFT in our DFT code, on a neutral, free-standing sheet. r²SCAN+rVV10 (in TaS₂ and NbS₂, rev-vdW-DF2) relaxed the minima and paths, which the learned potential PET-MAD-S 1.6 proposed, and the other functionals are single points at its structures. The barriers are unchecked, as we found no measured one for a metal's passage through a known opening. Against related measurements, mostly on supported sheets or bulk crystals, r²SCAN+rVV10 missed two of our marks. Taking a top under the free atom's energy plus 0.3 eV as passable, it gave 4 of 5 reported outcomes (3 of them inferred with DFT's help), but not the only one that was blocked, Au at bilayer silica. For K on graphene it gave a binding 46% (0.46 eV) stronger, and a height just over 7% lower, than those on graphite, against marks of 25% and 7%. It met our marks on 6 bond lengths in graphene's holes (1.2% off on average; 4 are EXAFS fits of N-doped carbon powders) and on adatoms' sites and magnetism (5 of 6 right, but not Co's site). The search can miss a lower path or minimum. A second one, with other random starts and twice the effort, moved 5 of 58 random cases' barriers by over 0.1 eV: one down by 0.4 eV (53%), and four up by 8 to 14%. Another learned potential led DFT to a barrier over 0.1 eV lower in 2 of 27 (by 4 to 5%), and to such a deeper minimum in 1 of 28 (by 7% of its binding). Cells about twice as large moved 10 barriers by 0.05 eV on average (1.5% of their mean, but 45% of the smallest), and their binding energies by up to 7%, though the cases that depend most on the k-mesh weren't among them. In 4 cases VASP, on the same structures, differed by up to 0.02 eV in the barrier (at most 8%) and up to 0.13 eV in the binding energy (29% of that one)."], "members": [{"member": "no defect", "note": "In r²SCAN+rVV10 a minimum with an atom of the sheet out of its place lies 0.31 eV deeper. The finer k-mesh moved r²SCAN+rVV10's binding energy from 1.07 to 0.74 eV, so it probably depends on the cell's size too. On that mesh the guest leaves a band partly filled, which at this coverage costs an energy that a lone atom wouldn't pay.", "r²SCAN+rVV10": 0.74, "HSE06+rVV10": 0.91, "rev-vdW-DF2": 1.42, "RPBE": 0.44}, {"member": "one S vacancy in the upper face", "note": "The finer k-mesh moved r²SCAN+rVV10's barrier from 2.20 to 2.45 eV, so it probably depends on the cell's size too.", "r²SCAN+rVV10": 2.25, "HSE06+rVV10": 2.43, "rev-vdW-DF2": 2.21, "RPBE": 1.37}, {"member": "two S vacancies, one in each face and as close as they can be", "r²SCAN+rVV10": 1.95, "HSE06+rVV10": 2.09, "rev-vdW-DF2": 2.31, "RPBE": 1.38}], "agreement": {"margin": 0.1, "all methods": {"on_each_member's_sign": {"agree": 3, "disagree": 0}, "on_each_pair's_order": {"agree": 2, "disagree": 0, "too_close_to_tell": 1}}, "HSE06+rVV10 against r²SCAN+rVV10": {"on_each_member's_sign": {"agree": 3, "disagree": 0}, "on_each_pair's_order": {"agree": 3, "disagree": 0}, "mean_difference": 0.163, "mean_absolute_difference_as_percent_of_the_mean_size": 9.9, "mean_absolute_difference_in_changes_between_members_as_percent_of_their_mean_size": 2.6}, "rev-vdW-DF2 against r²SCAN+rVV10": {"on_each_member's_sign": {"agree": 3, "disagree": 0}, "on_each_pair's_order": {"agree": 2, "disagree": 0, "too_close_to_tell": 1}, "mean_difference": 0.333, "mean_absolute_difference_as_percent_of_the_mean_size": 21.9, "mean_absolute_difference_in_changes_between_members_as_percent_of_their_mean_size": 47.7}, "RPBE against r²SCAN+rVV10": {"on_each_member's_sign": {"agree": 3, "disagree": 0}, "on_each_pair's_order": {"agree": 2, "disagree": 0, "too_close_to_tell": 1}, "mean_difference": -0.583, "mean_absolute_difference_as_percent_of_the_mean_size": 35.4, "mean_absolute_difference_in_changes_between_members_as_percent_of_their_mean_size": 38.4}}}]}